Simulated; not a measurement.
{"series": "Core levels after adsorption of ClF3 on monoclinic ZrO₂(-111)", "what_changes": "how the surface is ended", "about": "These values are gathered from the members' own records, and the series may have further members that aren't given here. A pair of members is compared in the methods that have both. The methods disagree on it if two put it in opposite orders, each by more than any stated margin, and it's otherwise too close to tell if one is within that margin. Signs are counted likewise. A percentage is null where the mean size is within the margin. Agreement between methods doesn't show that they're right.", "quantities": [{"quantity": "Cl 2p3/2 binding energy from the clean face's vacuum level, in eV", "methods_and_checks": ["Plane-wave PAW DFT in VASP 6.6.1, as the difference of total energies with and without a core hole, corrected on a surface for the hole's periodic images. Each functional takes the same structure, which r²SCAN+rVV10 in our DFT code relaxed, mostly from a learned potential's proposal. Each element's binding energies are tied to one measured line, so the functionals' agreement on their size shows little, and it's their changes between members that test them. The runs have a frozen core, and on our test molecules r²SCAN's 2p shifts of Al, Si, P and S were on average 6 to 7% larger than all-electron PySCF's, by up to 0.6 eV, and some metals' were off by as large a share or more. A small shift whose initial- and final-state parts nearly cancel can be off by a larger one. A member with unlike atoms of an element gives the sort that its note names. Unless the quantity names an element, that atom can be of another element from one member to the next, as the one that binds comes first. Outside metals each face has its own zero, its vacuum level, so a change of binding energy between faces includes that of their potentials, and spectra wouldn't show it as it stands. Members can differ in their site and coverage, and their own records have the known errors."], "members": [{"member": "bare monoclinic ZrO₂(-111)", "note": "2p3/2 of Cl in ClF3, bonded to 3 F, and to O of the surface; its own record has a doubt; its sort is unchecked against measurements. Its energy was slow to settle, probably as electrons drifted into a level that the hole pulls down, so every functional's value may include some or all of that transfer.", "r²SCAN": 208.24, "HSE06": 209.09, "PBEsol": 208.2}, {"member": "hydroxylated monoclinic ZrO₂(-111), with 4.5 bridging OH per nm²", "note": "2p3/2 of Cl in ClF3, bonded to 2 F, and to O of the surface; its own record has a doubt; its sort is unchecked against measurements. Its energy was slow to settle, probably as electrons drifted into a level that the hole pulls down, so every functional's value may include some or all of that transfer.", "r²SCAN": 208.11, "HSE06": 208.85, "PBEsol": 207.97}], "agreement": {"margin": 0.1, "all methods": {"on_each_member's_sign": {"agree": 2, "disagree": 0}, "on_each_pair's_order": {"agree": 1, "disagree": 0}}, "HSE06 against r²SCAN": {"on_each_member's_sign": {"agree": 2, "disagree": 0}, "on_each_pair's_order": {"agree": 1, "disagree": 0}, "mean_difference": 0.795, "mean_absolute_difference_as_percent_of_the_mean_size": 0.4, "mean_absolute_difference_in_changes_between_members_as_percent_of_their_mean_size": 84.6}, "PBEsol against r²SCAN": {"on_each_member's_sign": {"agree": 2, "disagree": 0}, "on_each_pair's_order": {"agree": 1, "disagree": 0}, "mean_difference": -0.09, "mean_absolute_difference_as_percent_of_the_mean_size": 0.0, "mean_absolute_difference_in_changes_between_members_as_percent_of_their_mean_size": 76.9}}}, {"quantity": "shift from free ClF3's Cl bonded to 3 F, in eV", "methods_and_checks": ["Plane-wave PAW DFT in VASP 6.6.1, as the difference of total energies with and without a core hole, corrected on a surface for the hole's periodic images. Each functional takes the same structure, which r²SCAN+rVV10 in our DFT code relaxed, mostly from a learned potential's proposal. Each element's binding energies are tied to one measured line, so the functionals' agreement on their size shows little, and it's their changes between members that test them. The runs have a frozen core, and on our test molecules r²SCAN's 2p shifts of Al, Si, P and S were on average 6 to 7% larger than all-electron PySCF's, by up to 0.6 eV, and some metals' were off by as large a share or more. A small shift whose initial- and final-state parts nearly cancel can be off by a larger one. A member with unlike atoms of an element gives the sort that its note names. Unless the quantity names an element, that atom can be of another element from one member to the next, as the one that binds comes first. Outside metals each face has its own zero, its vacuum level, so a change of binding energy between faces includes that of their potentials, and spectra wouldn't show it as it stands. Members can differ in their site and coverage, and their own records have the known errors."], "members": [{"member": "bare monoclinic ZrO₂(-111)", "note": "2p3/2 of Cl in ClF3, bonded to 3 F, and to O of the surface; counted from free ClF3's Cl bonded to 3 F; its own record has a doubt; its sort is unchecked against measurements. Its energy was slow to settle, probably as electrons drifted into a level that the hole pulls down, so every functional's value may include some or all of that transfer.", "r²SCAN": -4.55, "HSE06": -4.03, "PBEsol": -4.38}, {"member": "hydroxylated monoclinic ZrO₂(-111), with 4.5 bridging OH per nm²", "note": "2p3/2 of Cl in ClF3, bonded to 2 F, and to O of the surface; counted from free ClF3's Cl bonded to 3 F; its own record has a doubt; its sort is unchecked against measurements. Its energy was slow to settle, probably as electrons drifted into a level that the hole pulls down, so every functional's value may include some or all of that transfer.", "r²SCAN": -4.68, "HSE06": -4.27, "PBEsol": -4.61}], "agreement": {"margin": 0.1, "all methods": {"on_each_member's_sign": {"agree": 2, "disagree": 0}, "on_each_pair's_order": {"agree": 1, "disagree": 0}}, "HSE06 against r²SCAN": {"on_each_member's_sign": {"agree": 2, "disagree": 0}, "on_each_pair's_order": {"agree": 1, "disagree": 0}, "mean_difference": 0.465, "mean_absolute_difference_as_percent_of_the_mean_size": 10.1, "mean_absolute_difference_in_changes_between_members_as_percent_of_their_mean_size": 84.6}, "PBEsol against r²SCAN": {"on_each_member's_sign": {"agree": 2, "disagree": 0}, "on_each_pair's_order": {"agree": 1, "disagree": 0}, "mean_difference": 0.12, "mean_absolute_difference_as_percent_of_the_mean_size": 2.6, "mean_absolute_difference_in_changes_between_members_as_percent_of_their_mean_size": 76.9}}}, {"quantity": "F 1s binding energy from the clean face's vacuum level, in eV", "methods_and_checks": ["Plane-wave PAW DFT in VASP 6.6.1, as the difference of total energies with and without a core hole, corrected on a surface for the hole's periodic images. Each functional takes the same structure, which r²SCAN+rVV10 in our DFT code relaxed, mostly from a learned potential's proposal. Each element's binding energies are tied to one measured line, so the functionals' agreement on their size shows little, and it's their changes between members that test them. The runs have a frozen core, and on our test molecules r²SCAN's 2p shifts of Al, Si, P and S were on average 6 to 7% larger than all-electron PySCF's, by up to 0.6 eV, and some metals' were off by as large a share or more. A small shift whose initial- and final-state parts nearly cancel can be off by a larger one. A member with unlike atoms of an element gives the sort that its note names. Unless the quantity names an element, that atom can be of another element from one member to the next, as the one that binds comes first. Outside metals each face has its own zero, its vacuum level, so a change of binding energy between faces includes that of their potentials, and spectra wouldn't show it as it stands. Members can differ in their site and coverage, and their own records have the known errors."], "members": [{"member": "bare monoclinic ZrO₂(-111)", "note": "1s of F in ClF3, bonded to Cl, and to Zr of the surface; its own record has a doubt; its sort is unchecked against measurements. Its energy was slow to settle, probably as electrons drifted into a level that the hole pulls down, so every functional's value may include some or all of that transfer.", "r²SCAN": 689.79, "HSE06": 689.81, "PBEsol": 689.83}, {"member": "hydroxylated monoclinic ZrO₂(-111), with 4.5 bridging OH per nm²", "note": "1s of F in ClF3, bonded to Zr of the surface; its sort is unchecked against measurements", "r²SCAN": 688.78, "HSE06": 688.68, "PBEsol": 688.86}], "agreement": {"margin": 0.1, "all methods": {"on_each_member's_sign": {"agree": 2, "disagree": 0}, "on_each_pair's_order": {"agree": 1, "disagree": 0}}, "HSE06 against r²SCAN": {"on_each_member's_sign": {"agree": 2, "disagree": 0}, "on_each_pair's_order": {"agree": 1, "disagree": 0}, "mean_difference": -0.04, "mean_absolute_difference_as_percent_of_the_mean_size": 0.0, "mean_absolute_difference_in_changes_between_members_as_percent_of_their_mean_size": 11.9}, "PBEsol against r²SCAN": {"on_each_member's_sign": {"agree": 2, "disagree": 0}, "on_each_pair's_order": {"agree": 1, "disagree": 0}, "mean_difference": 0.06, "mean_absolute_difference_as_percent_of_the_mean_size": 0.0, "mean_absolute_difference_in_changes_between_members_as_percent_of_their_mean_size": 4.0}}}, {"quantity": "shift from free ClF3's F bonded to Cl, in eV", "methods_and_checks": ["Plane-wave PAW DFT in VASP 6.6.1, as the difference of total energies with and without a core hole, corrected on a surface for the hole's periodic images. Each functional takes the same structure, which r²SCAN+rVV10 in our DFT code relaxed, mostly from a learned potential's proposal. Each element's binding energies are tied to one measured line, so the functionals' agreement on their size shows little, and it's their changes between members that test them. The runs have a frozen core, and on our test molecules r²SCAN's 2p shifts of Al, Si, P and S were on average 6 to 7% larger than all-electron PySCF's, by up to 0.6 eV, and some metals' were off by as large a share or more. A small shift whose initial- and final-state parts nearly cancel can be off by a larger one. A member with unlike atoms of an element gives the sort that its note names. Unless the quantity names an element, that atom can be of another element from one member to the next, as the one that binds comes first. Outside metals each face has its own zero, its vacuum level, so a change of binding energy between faces includes that of their potentials, and spectra wouldn't show it as it stands. Members can differ in their site and coverage, and their own records have the known errors."], "members": [{"member": "bare monoclinic ZrO₂(-111)", "note": "1s of F in ClF3, bonded to Cl, and to Zr of the surface; counted from free ClF3's F bonded to Cl (the mean of 2 such atoms, at 692.35 eV in r²SCAN); its own record has a doubt; its sort is unchecked against measurements. Its energy was slow to settle, probably as electrons drifted into a level that the hole pulls down, so every functional's value may include some or all of that transfer.", "r²SCAN": -2.57, "HSE06": -2.43, "PBEsol": -2.61}, {"member": "hydroxylated monoclinic ZrO₂(-111), with 4.5 bridging OH per nm²", "note": "1s of F in ClF3, bonded to Zr of the surface; counted from free ClF3's F bonded to Cl (the one at 692.35 eV in r²SCAN, 1.71 Å from its heavy neighbour); its sort is unchecked against measurements", "r²SCAN": -3.57, "HSE06": -3.55, "PBEsol": -3.58}], "agreement": {"margin": 0.1, "all methods": {"on_each_member's_sign": {"agree": 2, "disagree": 0}, "on_each_pair's_order": {"agree": 1, "disagree": 0}}, "HSE06 against r²SCAN": {"on_each_member's_sign": {"agree": 2, "disagree": 0}, "on_each_pair's_order": {"agree": 1, "disagree": 0}, "mean_difference": 0.08, "mean_absolute_difference_as_percent_of_the_mean_size": 2.6, "mean_absolute_difference_in_changes_between_members_as_percent_of_their_mean_size": 12.0}, "PBEsol against r²SCAN": {"on_each_member's_sign": {"agree": 2, "disagree": 0}, "on_each_pair's_order": {"agree": 1, "disagree": 0}, "mean_difference": -0.025, "mean_absolute_difference_as_percent_of_the_mean_size": 0.8, "mean_absolute_difference_in_changes_between_members_as_percent_of_their_mean_size": 3.0}}}, {"quantity": "shift from the substrate's own line, of a surface atom that the species has changed, in eV", "methods_and_checks": ["Plane-wave PAW DFT in VASP 6.6.1, as the difference of total energies with and without a core hole, corrected on a surface for the hole's periodic images. Each functional takes the same structure, which r²SCAN+rVV10 in our DFT code relaxed, mostly from a learned potential's proposal. Each element's binding energies are tied to one measured line, so the functionals' agreement on their size shows little, and it's their changes between members that test them. The runs have a frozen core, and on our test molecules r²SCAN's 2p shifts of Al, Si, P and S were on average 6 to 7% larger than all-electron PySCF's, by up to 0.6 eV, and some metals' were off by as large a share or more. A small shift whose initial- and final-state parts nearly cancel can be off by a larger one. A member with unlike atoms of an element gives the sort that its note names. Unless the quantity names an element, that atom can be of another element from one member to the next, as the one that binds comes first. Outside metals each face has its own zero, its vacuum level, so a change of binding energy between faces includes that of their potentials, and spectra wouldn't show it as it stands. Members can differ in their site and coverage, and their own records have the known errors."], "members": [{"member": "bare monoclinic ZrO₂(-111)", "note": "3d5/2 of surface Zr bonded to 6 O, and to F of the species; its sort is unchecked against measurements", "r²SCAN": -0.04, "HSE06": -0.03, "PBEsol": -0.04}, {"member": "hydroxylated monoclinic ZrO₂(-111), with 4.5 bridging OH per nm²", "note": "3d5/2 of surface Zr bonded to 6 O, and to F of the species; its sort is unchecked against measurements", "r²SCAN": -0.05, "HSE06": -0.05, "PBEsol": -0.04}], "agreement": {"margin": 0.1, "all methods": {"on_each_member's_sign": {"agree": 0, "disagree": 0, "too_close_to_tell": 2}, "on_each_pair's_order": {"agree": 0, "disagree": 0, "too_close_to_tell": 1}}, "HSE06 against r²SCAN": {"on_each_member's_sign": {"agree": 0, "disagree": 0, "too_close_to_tell": 2}, "on_each_pair's_order": {"agree": 0, "disagree": 0, "too_close_to_tell": 1}, "mean_difference": 0.005, "mean_absolute_difference_as_percent_of_the_mean_size": null, "mean_absolute_difference_in_changes_between_members_as_percent_of_their_mean_size": null}, "PBEsol against r²SCAN": {"on_each_member's_sign": {"agree": 0, "disagree": 0, "too_close_to_tell": 2}, "on_each_pair's_order": {"agree": 0, "disagree": 0, "too_close_to_tell": 1}, "mean_difference": 0.005, "mean_absolute_difference_as_percent_of_the_mean_size": null, "mean_absolute_difference_in_changes_between_members_as_percent_of_their_mean_size": null}}}]}